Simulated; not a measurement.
{"formula": "Li4TiSe4", "space_group": "I-42m", "property": "orbital make-up of the electronic states", "method": {"name": "r²SCAN, with Löwdin's projections of the states", "program": "our DFT code", "known_error": "In our tests on 61 crystals, our DFT code and VASP agreed within 0.05 eV on a centre and 1 point on a share nine times in ten, but another choice of orbitals often changes a share by 10 to 60% of itself, and typically moves a centre by 0.1 eV, or by 0.3 for an early metal's d and 0.7 for a metal's p."}, "notes": ["Our DFT code projects the states on free atoms' orbitals, made orthogonal by Löwdin's method, and our own script averages over energy, so counts and shares are approximate.", "A shell's centre is the mean energy of the middle 80% of its filled states, over all its element's atoms, and its marks are the means around their 10% and 90% points. Its count includes its share of the bonds, so a formally empty shell has one too.", "Energies are from the valence-band top, and states are counted down to −17 eV. A shell may have gaps between its marks, so its centre is a mean and needn't be a level. Weight in a distant band can pull a mark far out, and the centre too.", "The shares of the highest filled and the lowest empty state are means over any states that are degenerate with them. Those within 0.3 eV can differ, since a flatter band nearby can outweigh that state.", "The rest of the states lies in shells that aren't named, such as most elements' outer s, or in no orbital, as between the atoms. Most metals' empty p shells aren't projected on, so their neighbours' counts and shares take in part of that weight.", "These states are calculated without spin–orbit coupling, which would split Se 4p.", "The remaining notes are on the crystal's structure and ground state.", "The gap in r²SCAN is typically 20 to 30% too narrow, by our tests."], "values": {"filled_shells": {"Ti 3d": {"electrons_per_atom": 2.8, "centre_eV": -1.62, "lower_mark_eV": null, "upper_mark_eV": -1.1}, "Se 4p": {"electrons_per_atom": 5.0, "centre_eV": -1.4, "lower_mark_eV": -2.4, "upper_mark_eV": -0.3}}, "shares_within_0.3_eV_of_the_valence_band_top_percent": {"Se 4p": 97, "Ti 3d": 1, "the rest": 2}, "shares_within_0.3_eV_of_the_conduction_band_bottom_percent": {"Ti 3d": 75, "Se 4p": 16, "the rest": 9}, "shares_of_the_highest_filled_state_percent": {"Se 4p": 98, "Ti 3d": 1, "the rest": 1}, "shares_of_the_lowest_empty_state_percent": {"Ti 3d": 73, "Se 4p": 10, "the rest": 17}}, "structure": {"cell": {"a": 6.129, "c": 11.284}, "sites": [["Li", "4c", 0, 0.5, 0], ["Li", "4e", 0, 0, 0.2793], ["Ti", "2a", 0, 0, 0], ["Se", "8i", 0.2232, 0.2232, 0.1222]], "relaxed_in": "r²SCAN", "starting_structure": "a calculated one, made by putting other elements into a structure from the Materials Project or the Crystallography Open Database and relaxing it with the learned potential PET-OMat"}, "ground_state": {"method": "r²SCAN", "program": "our DFT code", "energy_above_hull_meV_per_atom": 20, "magnetic_order": "none"}, "notes_on_the_results": {"notes": ["Part of Ti 3d lies far down, among the s bands, which pull its lower mark down to −4.7 eV, so that isn't given as a value."]}, "run_times": {"this_property": ["Our DFT code, r²SCAN single point with density of states (9 atoms, 5×5×5 k-mesh, 11×11×11 k-mesh for the density of states): 25 s on 16 vCPUs (Intel Xeon)."]}}